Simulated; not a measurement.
{"formula": "TlCaCeBr6", "space_group": "P-31c", "property": "effective masses", "method": {"name": "r²SCAN+U without spin–orbit coupling or phonons, as the bare bands' conductivity masses, averaged over each edge's carriers at 300 K", "program": "The DFT code and BoltzTraP2 26.3.1", "known_error": "Our tests don't cover masses that fail their checks, or that are from a gap under 0.1 eV."}, "notes": ["Values are capped at 50 mₑ. A heavier mass is only rough, and the interpolation's noise can make it far too light.", "These masses can depend strongly on the U, and with the same U two codes differed by a quarter in one of our tests. Real carriers in such a crystal may hop as small polarons, which are left out.", "The remaining notes are on the crystal's structure and ground state.", "In our tests on UO₂, CeO₂ and CeF₃, the gap in r²SCAN+U was about 1 to 3 eV too narrow (against the measured gaps in Chen and Kaltsoyannis, J. Phys. Chem. C 126, 11426, 2022; Lukens et al., Chemical Science, 2023; and Itoh et al., Journal of Luminescence, 2009).", "r²SCAN+U can choose the wrong magnetic order, or give one to a crystal that really has none."], "caution": "Some of these results are doubtful; see the notes after them.", "structure": {"cell": {"a": 7.563, "c": 14.025}, "sites": [["Tl", "2b", 0, 0, 0], ["Ca", "2c", "1/3", "2/3", 0.25], ["Ce", "2d", "2/3", "1/3", 0.25], ["Br", "12i", 0.0027, 0.3686, 0.1324]], "relaxed_in": "r²SCAN+U (U = 1 eV on Ce)", "starting_structure": "a calculated one from the Alexandria database"}, "values": {"electron_mass_mₑ": null, "hole_mass_mₑ": null}, "ground_state": {"method": "r²SCAN+U", "program": "dft", "energy_above_hull_meV_per_atom": 25, "magnetic_order": "ferromagnetic", "kind_of_order_is_decided_in_this_method": false}, "notes_on_the_results": {"notes": ["Carrier masses, by BoltzTraP2 on the DFT code's bands in r²SCAN+U without spin–orbit coupling, whose gap is 2.13 eV. They are averaged over the carriers in all of a band edge's valleys at 300 K, with one relaxation time. The figures in these notes are only a guide, and aren't given as values.", "Electrons, whose edge lies at M: 200 mₑ in the ab plane and 660 along c, with a harmonic mean of 260. Their density-of-states mass, that of one band with both spins which would hold as many carriers as all their valleys do, is 31.0 mₑ. Two bands of one spin meet at the edge, to within 5 meV. The other spin's edge lies about 0.85 eV higher.", "Holes, whose edge lies at Γ: 31000 mₑ in the ab plane and 17000 along c, with a harmonic mean of 24000. Their band comes within 0.02 eV of that edge at M, where the gap counts as direct. Their density-of-states mass, that of one band with both spins which would hold as many carriers as all their valleys do, is 22.0 mₑ. Two bands of one spin meet at the edge, to within 5 meV. The other spin's edge lies about 0.80 eV lower.", "The interpolation failed our checks on a uniform k-mesh of 75 points, so these masses are from one of 320, with any finer points near the band edges.", "These masses aren't settled, since they fail our usual checks: the holes' interpolated slopes are too far from the calculated ones.", "The remaining notes are on the crystal's structure and ground state.", "The magnetic order is undecided, since the lowest states are too close to rank with confidence. The spins lie 7.6 Å or more apart and hardly couple, so they would be paramagnetic at all but the lowest temperatures."]}, "run_times": {"this_property": ["r²SCAN+U single point with band energies, 12 runs (18 atoms, 75 k-points, spin-polarised): from 38 s (bands at 12 k-points) to 5.2 min (bands at 320 k-points) on 16 vCPUs (Intel Xeon), summing to 22 min.", "BoltzTraP2, band interpolation and Boltzmann transport, 2 runs (18 atoms, 8 bands): 3 s (12 irreducible k-points) and 3 s (40 irreducible k-points) on 4 vCPUs.", "Together these used 5.8 vCPU-hours."]}}